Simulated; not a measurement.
{"formula": "BaNb2O3(PO4)2", "space_group": "R-3c", "property": "infrared spectrum", "method": {"name": "r²SCAN, from the harmonic vibrations at Γ and the Born charges", "program": "dft", "known_error": "In our tests of r²SCAN on 200 measured infrared and Raman lines of 41 crystals, half of the frequencies were within 1.6% and nine in ten within 7%, soft ones worst, but no intensity was compared with a measurement."}, "notes": ["By symmetry, the optical modes are 7A1g + 15Eg, seen in Raman spectra alone; 8A2u + 16Eu, seen in infrared spectra alone; and 8A1u + 8A2g, seen in neither.", "Only a few kinds of bond are examined in naming a mode's motion, so it may also stretch others.", "The lines are at their harmonic, transverse frequencies. Stability away from Γ wasn't calculated. Intensities are areas, averaged over directions and for a mole of the formula as it's written. A relative one has the largest as 100, and is null where symmetry forbids the line. Brackets give the direction of the field that is absorbed. Only the main shares of the kinetic energy are given.", "The remaining notes are on the crystal's structure and ground state.", "In a wide-gap oxide of Ti, V, Nb, Ta, Mo or W, the gap in r²SCAN is typically 0 to 15% below the measured edge of absorption, by our tests."], "caution": "Some of these results are doubtful; see the notes after them.", "values": {"infrared_active_lines": 24, "strongest_line_cm-1": 946, "its_intensity_km_per_mol": 5231, "total_intensity_km_per_mol": 24799, "highest_polar_longitudinal_frequency_cm-1": 1191, "lines": [{"frequency_cm-1": 45, "symmetry": "Eg", "relative_intensity": null, "raman_active": true, "kinetic_energy": "Nb 54%, O 34%"}, {"frequency_cm-1": 49, "symmetry": "Eu (⊥ c)", "relative_intensity": 0, "raman_active": false, "kinetic_energy": "Ba 79%, O 16%"}, {"frequency_cm-1": 64, "symmetry": "A2g", "relative_intensity": null, "raman_active": false, "kinetic_energy": "Nb 45%, O 40%, P 15%"}, {"frequency_cm-1": 64, "symmetry": "Eu (⊥ c)", "relative_intensity": 0, "raman_active": false, "kinetic_energy": "Ba 73%, Nb 19%"}, {"frequency_cm-1": 80, "symmetry": "Eu (⊥ c)", "relative_intensity": 3, "raman_active": false, "kinetic_energy": "O 65%, Ba 20%"}, {"frequency_cm-1": 98, "symmetry": "Eg", "relative_intensity": null, "raman_active": true, "kinetic_energy": "O 77%"}, {"frequency_cm-1": 104, "symmetry": "A2u (∥ c)", "relative_intensity": 7, "raman_active": false, "kinetic_energy": "Ba 72%, O 20%"}, {"frequency_cm-1": 105, "symmetry": "A1u", "relative_intensity": null, "raman_active": false, "kinetic_energy": "Ba 76%"}, {"frequency_cm-1": 134, "symmetry": "Eu (⊥ c)", "relative_intensity": 3, "raman_active": false, "kinetic_energy": "O 88%", "motion": "turns PO₄ groups"}, {"frequency_cm-1": 142, "symmetry": "Eg", "relative_intensity": null, "raman_active": true, "kinetic_energy": "O 76%, Nb 15%"}, {"frequency_cm-1": 156, "symmetry": "A1g", "relative_intensity": null, "raman_active": true, "kinetic_energy": "O 64%, P 21%"}, {"frequency_cm-1": 158, "symmetry": "Eu (⊥ c)", "relative_intensity": 27, "raman_active": false, "kinetic_energy": "O 72%, Nb 21%"}, {"frequency_cm-1": 175, "symmetry": "A1u", "relative_intensity": null, "raman_active": false, "kinetic_energy": "O 54%, Ba 22%, P 16%"}, {"frequency_cm-1": 180, "symmetry": "Eg", "relative_intensity": null, "raman_active": true, "kinetic_energy": "O 65%, Nb 35%"}, {"frequency_cm-1": 186, "symmetry": "Eu (⊥ c)", "relative_intensity": 36, "raman_active": false, "kinetic_energy": "O 76%"}, {"frequency_cm-1": 186, "symmetry": "A2u (∥ c)", "relative_intensity": 0, "raman_active": false, "kinetic_energy": "O 85%", "motion": "turns PO₄ groups"}, {"frequency_cm-1": 189, "symmetry": "A2g", "relative_intensity": null, "raman_active": false, "kinetic_energy": "O 90%", "motion": "turns PO₄ groups"}, {"frequency_cm-1": 197, "symmetry": "Eu (⊥ c)", "relative_intensity": 30, "raman_active": false, "kinetic_energy": "O 73%, Nb 20%"}, {"frequency_cm-1": 205, "symmetry": "A1g", "relative_intensity": null, "raman_active": true, "kinetic_energy": "O 78%, Nb 22%", "motion": "turns PO₄ groups"}, {"frequency_cm-1": 206, "symmetry": "A1u", "relative_intensity": null, "raman_active": false, "kinetic_energy": "O 74%, Nb 24%"}, {"frequency_cm-1": 214, "symmetry": "Eg", "relative_intensity": null, "raman_active": true, "kinetic_energy": "O 88%"}, {"frequency_cm-1": 227, "symmetry": "Eg", "relative_intensity": null, "raman_active": true, "kinetic_energy": "O 86%"}, {"frequency_cm-1": 266, "symmetry": "Eu (⊥ c)", "relative_intensity": 2, "raman_active": false, "kinetic_energy": "O 63%, Nb 34%"}, {"frequency_cm-1": 273, "symmetry": "Eg", "relative_intensity": null, "raman_active": true, "kinetic_energy": "O 62%, Nb 33%"}, {"frequency_cm-1": 317, "symmetry": "A2u (∥ c)", "relative_intensity": 13, "raman_active": false, "kinetic_energy": "O 53%, Nb 36%"}, {"frequency_cm-1": 318, "symmetry": "A1g", "relative_intensity": null, "raman_active": true, "kinetic_energy": "O 83%"}, {"frequency_cm-1": 319, "symmetry": "A1u", "relative_intensity": null, "raman_active": false, "kinetic_energy": "O 82%"}, {"frequency_cm-1": 342, "symmetry": "A2g", "relative_intensity": null, "raman_active": false, "kinetic_energy": "O 75%, P 18%"}, {"frequency_cm-1": 365, "symmetry": "A2u (∥ c)", "relative_intensity": 7, "raman_active": false, "kinetic_energy": "O 84%"}, {"frequency_cm-1": 388, "symmetry": "Eu (⊥ c)", "relative_intensity": 14, "raman_active": false, "kinetic_energy": "O 82%, Nb 16%", "motion": "bends PO₄ groups"}, {"frequency_cm-1": 392, "symmetry": "Eg", "relative_intensity": null, "raman_active": true, "kinetic_energy": "O 83%, Nb 16%", "motion": "bends PO₄ groups"}, {"frequency_cm-1": 405, "symmetry": "Eu (⊥ c)", "relative_intensity": 0, "raman_active": false, "kinetic_energy": "O 98%", "motion": "bends PO₄ groups"}, {"frequency_cm-1": 407, "symmetry": "A2g", "relative_intensity": null, "raman_active": false, "kinetic_energy": "O 60%, Nb 33%"}, {"frequency_cm-1": 408, "symmetry": "Eg", "relative_intensity": null, "raman_active": true, "kinetic_energy": "O 99%", "motion": "bends PO₄ groups"}, {"frequency_cm-1": 446, "symmetry": "A1g", "relative_intensity": null, "raman_active": true, "kinetic_energy": "Nb 55%, O 35%"}, {"frequency_cm-1": 446, "symmetry": "A1u", "relative_intensity": null, "raman_active": false, "kinetic_energy": "Nb 55%, O 35%"}, {"frequency_cm-1": 464, "symmetry": "Eu (⊥ c)", "relative_intensity": 23, "raman_active": false, "kinetic_energy": "O 82%, Nb 18%"}, {"frequency_cm-1": 464, "symmetry": "Eg", "relative_intensity": null, "raman_active": true, "kinetic_energy": "O 82%, Nb 17%"}, {"frequency_cm-1": 523, "symmetry": "A2u (∥ c)", "relative_intensity": 8, "raman_active": false, "kinetic_energy": "O 75%, P 25%", "motion": "bends PO₄ groups"}, {"frequency_cm-1": 549, "symmetry": "A2g", "relative_intensity": null, "raman_active": false, "kinetic_energy": "O 86%", "motion": "bends PO₄ groups"}, {"frequency_cm-1": 555, "symmetry": "A1u", "relative_intensity": null, "raman_active": false, "kinetic_energy": "O 84%", "motion": "bends PO₄ groups"}, {"frequency_cm-1": 556, "symmetry": "A1g", "relative_intensity": null, "raman_active": true, "kinetic_energy": "O 84%", "motion": "bends PO₄ groups"}, {"frequency_cm-1": 564, "symmetry": "Eu (⊥ c)", "relative_intensity": 99, "raman_active": false, "kinetic_energy": "O 97%", "motion": "stretches Nb–O"}, {"frequency_cm-1": 564, "symmetry": "Eg", "relative_intensity": null, "raman_active": true, "kinetic_energy": "O 97%", "motion": "stretches Nb–O"}, {"frequency_cm-1": 597, "symmetry": "Eu (⊥ c)", "relative_intensity": 5, "raman_active": false, "kinetic_energy": "O 62%, P 37%", "motion": "bends PO₄ groups"}, {"frequency_cm-1": 598, "symmetry": "Eu (⊥ c)", "relative_intensity": 1, "raman_active": false, "kinetic_energy": "O 61%, P 36%", "motion": "bends PO₄ groups"}, {"frequency_cm-1": 599, "symmetry": "Eg", "relative_intensity": null, "raman_active": true, "kinetic_energy": "O 63%, P 36%", "motion": "bends PO₄ groups"}, {"frequency_cm-1": 600, "symmetry": "Eg", "relative_intensity": null, "raman_active": true, "kinetic_energy": "O 62%, P 35%", "motion": "bends PO₄ groups"}, {"frequency_cm-1": 911, "symmetry": "A2u (∥ c)", "relative_intensity": 51, "raman_active": false, "kinetic_energy": "O 91%", "motion": "stretches Nb–O"}, {"frequency_cm-1": 946, "symmetry": "Eu (⊥ c)", "relative_intensity": 100, "raman_active": false, "kinetic_energy": "O 63%, P 37%", "motion": "stretches P–O antisymmetrically"}, {"frequency_cm-1": 946, "symmetry": "Eg", "relative_intensity": null, "raman_active": true, "kinetic_energy": "O 63%, P 37%", "motion": "stretches P–O antisymmetrically"}, {"frequency_cm-1": 947, "symmetry": "Eu (⊥ c)", "relative_intensity": 16, "raman_active": false, "kinetic_energy": "O 62%, P 37%", "motion": "stretches P–O antisymmetrically"}, {"frequency_cm-1": 947, "symmetry": "Eg", "relative_intensity": null, "raman_active": true, "kinetic_energy": "O 62%, P 37%", "motion": "stretches P–O antisymmetrically"}, {"frequency_cm-1": 990, "symmetry": "A2g", "relative_intensity": null, "raman_active": false, "kinetic_energy": "O 92%", "motion": "stretches Nb–O"}, {"frequency_cm-1": 1026, "symmetry": "A1g", "relative_intensity": null, "raman_active": true, "kinetic_energy": "O 99%", "motion": "stretches P–O symmetrically"}, {"frequency_cm-1": 1027, "symmetry": "A1u", "relative_intensity": null, "raman_active": false, "kinetic_energy": "O 99%", "motion": "stretches P–O symmetrically"}, {"frequency_cm-1": 1031, "symmetry": "A2g", "relative_intensity": null, "raman_active": false, "kinetic_energy": "O 100%", "motion": "stretches P–O symmetrically"}, {"frequency_cm-1": 1031, "symmetry": "A2u (∥ c)", "relative_intensity": 0, "raman_active": false, "kinetic_energy": "O 100%", "motion": "stretches P–O symmetrically"}, {"frequency_cm-1": 1131, "symmetry": "A2u (∥ c)", "relative_intensity": 25, "raman_active": false, "kinetic_energy": "O 61%, P 38%", "motion": "stretches P–O antisymmetrically"}, {"frequency_cm-1": 1189, "symmetry": "A1g", "relative_intensity": null, "raman_active": true, "kinetic_energy": "O 57%, P 43%", "motion": "stretches P–O antisymmetrically"}, {"frequency_cm-1": 1189, "symmetry": "A2g", "relative_intensity": null, "raman_active": false, "kinetic_energy": "O 57%, P 43%", "motion": "stretches P–O antisymmetrically"}, {"frequency_cm-1": 1191, "symmetry": "A1u", "relative_intensity": null, "raman_active": false, "kinetic_energy": "O 58%, P 42%", "motion": "stretches P–O antisymmetrically"}]}, "structure": {"cell": {"a": 5.089, "c": 59.069}, "sites": [["Ba", "6b", 0, 0, 0], ["Nb", "12c", 0, 0, 0.0656], ["P", "12c", 0, 0, 0.2009], ["O", "12c", 0, 0, 0.1754], ["O", "18e", 0.3856, 0, 0.25], ["O", "36f", 0.0138, 0.4339, 0.3765]], "relaxed_in": "r²SCAN", "starting_structure": "a calculated one from the Materials Cloud three-dimensional crystals database, as copied in the data set Massive Atomic Diversity"}, "ground_state": {"method": "r²SCAN", "program": "dft", "energy_above_hull_meV_per_atom": 0, "magnetic_order": "none"}, "notes_on_the_results": {"notes": ["The second strongest line, at 564 cm⁻¹, is 99% as strong as the strongest, so a small error could make them change places.", "The Born charges, as means over directions and each element's atoms, are 2.89 for Ba, 7.23 for Nb, 4.37 for P and −2.37 for O. A line's dipole needn't follow from the mean Born charges, since their principal values run from −6.35 to −0.78 for O."]}, "run_times": {"this_property": ["r²SCAN DFPT Γ-point phonons, permittivity and Born charges with their ground state (32 atoms, 25 k-points, further k-points of its own for the field's response): 1.8 min on 16 vCPUs (AMD EPYC)."]}}